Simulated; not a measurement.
{"formula": "V2WSe6", "space_group": "C2/m", "property": "electric field gradients and quadrupole couplings", "method": {"name": "r²SCAN+rVV10", "program": "dft", "known_error": "In our tests on 74 crystals, none a known magnet or with a U, 83 quadrupole couplings lay typically 10% from the measured ones, but small ones can be far off, and in four salts with nearly degenerate d orbitals Fe's Mössbauer splittings were mostly 1.6 to 3 times too large."}, "notes": ["The gradients are for atoms at rest. Vzz is the tensor's principal value of largest size. A coupling is the size of eQVzz/h, for the isotope's tabulated quadrupole moment Q (Stone, IAEA, INDC(NDS)-0833, 2021). A site's number counts its element's sites in the structure's order.", "Spin–orbit coupling is left out, which can move the gradients at and beside W. In our tests it moved some heavy elements' by next to nothing, and Bi's in Bi₂Se₃ by over half.", "We haven't compared a gradient at W with measurement, so the known error doesn't cover it.", "The gradients are those of the magnetic state, whose order, uneven filling of the orbitals or slight distortion can give a site a gradient or an asymmetry that the structure's symmetry forbids. Where it makes a site's atoms differ, the largest is given. An NQR line leaves out the hyperfine field of that order, which would split it.", "The remaining notes are on the crystal's structure and ground state.", "Without a U, r²SCAN+rVV10 can turn an insulating sulfide or selenide with moments into a metal, as r²SCAN did GaV₄S₈ in our tests, though most such metals had no gap in HSE06 either.", "r²SCAN+rVV10 can give a metal moments that are too large, or that the real one lacks, and can choose the wrong order."], "caution": "Some of these results are doubtful; see the notes after them.", "structure": {"cell": {"a": 16.035, "b": 3.346, "c": 7.479, "beta": 111.34}, "sites": [["V", "4i", 0.3423, 0, 0.6837], ["W", "2a", 0, 0, 0], ["Se", "4i", 0.1683, 0, 0.0822], ["Se", "4i", 0.1707, 0, 0.5734], ["Se", "4i", 0.497, 0, 0.2536]], "relaxed_in": "r²SCAN+rVV10", "starting_structure": "a calculated one from the Alexandria database"}, "values": {"sites": {"V": {"Vzz_1e21_V_per_m2": -4.51, "asymmetry": 0.24, "Vzz_axis": "at 38° to its shortest bond (to Se)", "isotope": "51V", "quadrupole_coupling_size_MHz": 5.68, "highest_NQR_line_MHz": 1.21}, "W": {"Vzz_1e21_V_per_m2": -21.8, "asymmetry": 0.42}, "Se1": {"Vzz_1e21_V_per_m2": -9.73, "asymmetry": 0.29}, "Se2": {"Vzz_1e21_V_per_m2": -11.1, "asymmetry": 0.38}, "Se3": {"Vzz_1e21_V_per_m2": -9.31, "asymmetry": 0.26}}}, "ground_state": {"method": "r²SCAN+rVV10", "program": "dft", "energy_above_hull_meV_per_atom": 88, "magnetic_order": "antiferromagnetic"}, "notes_on_the_results": {"notes": ["By Löwdin's projections, V's d orbitals hold 3.81 electrons, and dxy + dx²−y² − (dxz + dyz)/2 − dz² is −0.18, with z along the axis of Vzz. These counts move charge from anions to cations, so they compare only between sites with like neighbours, and to about 0.03 electron. A positive imbalance makes Vzz more positive, but uneven p orbitals, which aren't counted, often outweigh it.", "At W, Se1, Se2 and Se3, a coarser mesh of k-points may change the gradient by up to a quarter, or by 0.04 × 10²¹ V/m² where it is small.", "The remaining notes are on the crystal's structure and ground state.", "A non-collinear magnetic order, of which none was calculated, is likely to be lower."]}, "run_times": {"this_property": ["r²SCAN+rVV10 single point with electric field gradients, 2 runs (18 atoms, spin-polarised): 1.7 min (225 k-points) and 3.7 min (588 k-points) on 16 vCPUs (AMD EPYC).", "r²SCAN+rVV10 single point (18 atoms, 225 k-points, spin-polarised): 2.2 min on 16 vCPUs (AMD EPYC).", "Together these used 2.0 vCPU-hours."]}}